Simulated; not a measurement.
{"formula": "LaFeRuP2", "space_group": "I-4m2", "property": "electric field gradients and quadrupole couplings", "method": {"name": "r²SCAN", "program": "dft", "known_error": "In our tests on 74 crystals, none a known magnet or with a U, 83 quadrupole couplings lay typically 10% from the measured ones, but small ones can be far off, and in four salts with nearly degenerate d orbitals Fe's Mössbauer splittings were mostly 1.6 to 3 times too large."}, "notes": ["The gradients are for atoms at rest. Vzz is the tensor's principal value of largest size. A coupling is the size of eQVzz/h, for the isotope's tabulated quadrupole moment Q (Stone, IAEA, INDC(NDS)-0833, 2021).", "The remaining notes are on the crystal's structure and ground state.", "r²SCAN puts the magnetic metals Cr, Fe and Co too low in energy beside many of their compounds, so one that has been made can seem unstable, most of all where that element is among its competing phases.", "r²SCAN can give a metal moments that are too large, or that the real one lacks, and can choose the wrong order."], "caution": "Some of these results are doubtful; see the notes after them.", "values": {"sites": {"La": {"Vzz_1e21_V_per_m2": -5.57, "asymmetry": 0.03, "Vzz_axis": "along c", "isotope": "139La", "quadrupole_coupling_size_MHz": 27.8, "highest_NQR_line_MHz": 5.95}, "Fe": {"Vzz_1e21_V_per_m2": 0.92, "asymmetry": 0.08}, "Ru": {"Vzz_1e21_V_per_m2": 4.61, "asymmetry": 0.04, "isotope": "101Ru", "quadrupole_coupling_size_MHz": 51.3, "highest_NQR_line_MHz": 15.4}, "P": {"Vzz_1e21_V_per_m2": 1.02, "asymmetry": 0.04}}}, "structure": {"cell": {"a": 3.911, "c": 11.102}, "sites": [["La", "2a", 0, 0, 0], ["Fe", "2c", 0, 0.5, 0.25], ["Ru", "2d", 0, 0.5, 0.75], ["P", "4e", 0, 0, 0.3528]], "relaxed_in": "r²SCAN", "starting_structure": "a calculated one from the Alexandria database"}, "ground_state": {"method": "r²SCAN", "program": "dft", "energy_above_hull_meV_per_atom": 59, "magnetic_order": "antiferromagnetic"}, "notes_on_the_results": {"notes": ["At Fe, Ru and P, a coarser mesh of k-points may change the gradient by up to a quarter, or by 0.04 × 10²¹ V/m² where it is small.", "The gradients are those of the magnetic state, whose order, uneven filling of the orbitals or slight distortion can give a site a gradient or an asymmetry that the structure's symmetry forbids. Where it makes a site's atoms differ, the largest is given. Vzz runs from +0.96 to +1.02 at P. An NQR line leaves out the hyperfine field of that order, which would split it."]}, "run_times": {"this_property": ["r²SCAN single point with electric field gradients, 2 runs (10 atoms, spin-polarised): 2.6 min (1,152 k-points) and 4.2 min (2,400 k-points) on 16 vCPUs (AMD EPYC)."]}}